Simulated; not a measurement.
{"formula": "BaZrSe3", "space_group": "Pm-3m", "property": "Bader charges", "method": {"name": "r²SCAN+rVV10, with Bader's analysis of the density", "program": "our DFT code", "known_error": "In our tests on over 100 crystals, our DFT code's and VASP's mean charges of an element differed by 0.01 e in the median, and by about 0.3 e at most, in perchlorates, where our DFT code's match a calculation with all the electrons."}, "notes": ["A Bader charge is not an oxidation state: in a salt it's usually smaller, and in an alloy it also counts how the atoms share the space.", "Our own script averages the atoms' charges, and gives any maximum of the density on a bond between two like atoms of a non-metal or metalloid to those atoms."], "caution": "The crystal's structure or ground state is in some doubt; see the notes after the results.", "structure": {"cell": {"a": 5.238}, "sites": [["Ba", "1a", 0, 0, 0], ["Zr", "1b", 0.5, 0.5, 0.5], ["Se", "3c", 0, 0.5, 0.5]], "relaxed_in": "r²SCAN+rVV10", "starting_structure": "a calculated one from the Alexandria database"}, "values": {"mean_charges_e": {"Ba": 1.56, "Zr": 2.06, "Se": -1.21}, "mean_basin_volumes_Å3": {"Ba": 29.6, "Zr": 12.8, "Se": 33.8}}, "ground_state": {"method": "r²SCAN+rVV10", "program": "our DFT code", "energy_above_hull_meV_per_atom": 93, "magnetic_order": "none"}, "notes_on_the_results": {"notes": ["The remaining notes are on the crystal's structure and ground state.", "The crystal lies 93 meV per atom above another structure of this formula, one from the Materials Project in space group Pnma.", "In r²SCAN+rVV10, a gap as narrow as this crystal's is often half the real one, or less."]}, "run_times": {"this_property": ["Our DFT code, r²SCAN+rVV10 single point with Bader charges (5 atoms, 256 k-points): 10 s on 4 vCPUs (Intel Xeon)."]}}